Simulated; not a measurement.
{"formula": "Ni3Rh4Ir2", "space_group": "C2/m", "property": "Bader charges", "method": {"name": "r²SCAN, with Bader's analysis of the density", "program": "our DFT code", "known_error": "In our tests on over 100 crystals, our DFT code's and VASP's mean charges of an element differed by 0.01 e in the median, and by about 0.3 e at most, in perchlorates, where our DFT code's match a calculation with all the electrons."}, "notes": ["Sites are numbered by element in the order of the structure's list, and are given only where an element's atoms differ by 0.05 e or more.", "A Bader charge is not an oxidation state: in a salt it's usually smaller, and in an alloy it also counts how the atoms share the space.", "Our own script averages the atoms' charges, and gives any maximum of the density on a bond between two like atoms of a non-metal or metalloid to those atoms.", "Electrons between the atoms, as in an electride, count as an atom's unless the density has a maximum there.", "The values leave out spin–orbit coupling.", "The remaining notes are on the crystal's structure and ground state.", "r²SCAN can give a metal moments that are too large, or that the real one lacks, and can choose the wrong order."], "values": {"mean_charges_e": {"Ni": 0.24, "Rh": -0.07, "Ir": -0.21}, "charges_of_unlike_sites_e": {"Ni1": 0.3, "Ni2": 0.21, "Rh1": -0.11, "Rh2": -0.04}, "mean_basin_volumes_Å3": {"Ni": 10.2, "Rh": 13.8, "Ir": 15.2}}, "structure": {"cell": {"a": 8.376, "b": 3.715, "c": 7.908, "beta": 108.89}, "sites": [["Ni", "2a", 0, 0, 0], ["Ni", "4i", 0.3324, 0, 0.4439], ["Rh", "4i", 0.0023, 0, 0.3401], ["Rh", "4i", 0.3355, 0, 0.7766], ["Ir", "4i", 0.3332, 0, 0.1121]], "relaxed_in": "r²SCAN", "starting_structure": "a calculated one from the Alexandria database"}, "ground_state": {"method": "r²SCAN", "program": "our DFT code", "energy_above_hull_meV_per_atom": 36, "magnetic_order": "ferromagnetic"}, "run_times": {"this_property": ["Our DFT code, r²SCAN single point with Bader charges (9 atoms, 882 k-points, spin-polarised): 56 s on 16 vCPUs (AMD EPYC)."]}}